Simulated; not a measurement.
{"formula": "NaTaO2", "space_group": "P6_3/mmc", "property": "effective masses", "method": {"name": "r²SCAN without spin–orbit coupling or phonons, as the bare bands' conductivity masses, averaged over each edge's carriers at 300 K", "program": "The DFT code and BoltzTraP2 26.3.1", "known_error": "In our tests against HSE06 with spin–orbit coupling, r²SCAN's mean masses were 8% off for the electrons of 12 semiconductors and 13% off for the holes of nine, which were mostly too light."}, "notes": ["A carrier's mass is the harmonic mean over directions.", "The distance to the next band is the least at one k-point, among the states within 0.1 eV of the edge.", "Spin–orbit coupling on its heavy atoms can change the masses markedly.", "Coordinates of k are in the reciprocal axes of the conventional cell.", "The remaining notes are on the crystal's structure and ground state.", "The gap in r²SCAN is typically 20 to 30% too narrow, by our tests."], "structure": {"cell": {"a": 2.941, "c": 11.56}, "sites": [["Na", "2a", 0, 0, 0], ["Ta", "2c", "1/3", "2/3", 0.25], ["O", "4f", "1/3", "2/3", 0.6364]], "relaxed_in": "r²SCAN", "starting_structure": "a calculated one from the Alexandria database"}, "values": {"electron_mass_mₑ": 1.3, "electron_masses_by_direction_mₑ": {"in the ab plane": 2.0, "along c": 0.8}, "electron_density_of_states_mass_mₑ": 4.2, "effective_density_of_conduction_states_at_300_K_per_cm3": 2.1e+20, "conduction_bottom_at": "near k = (0.07, 0.05, 0)", "distance_to_the_next_conduction_band_eV": 0.2, "hole_mass_mₑ": 0.71, "hole_masses_by_direction_mₑ": {"in the ab plane": 0.63, "along c": 0.99}, "hole_density_of_states_mass_mₑ": 0.71, "effective_density_of_valence_states_at_300_K_per_cm3": 1.5e+19, "valence_top_at": "Γ", "distance_to_the_next_valence_band_eV": 0.42}, "ground_state": {"method": "r²SCAN", "program": "dft", "energy_above_hull_meV_per_atom": 17, "magnetic_order": "none"}, "run_times": {"this_property": ["r²SCAN single point with band energies, 7 runs (8 atoms, 128 k-points): from 5 s (bands at 1 k-point) to 17 s (bands at 320 k-points) on 4 vCPUs (Intel Xeon), summing to 75 s.", "BoltzTraP2, band interpolation and Boltzmann transport (8 atoms, 8 bands, 351 irreducible k-points): 43 s on 4 vCPUs (AMD EPYC).", "Together these used 7.9 vCPU-minutes."]}}